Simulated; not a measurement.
{"property": "segregation of a dopant, solute or vacancy to a planar fault", "host": "Zr", "host_structure": "hcp", "fault": "I2 stacking fault on (0 0 0 1)", "guest": "Ag on a site of Zr", "series": ["Guests on sites of Zr at the I2 stacking fault on (0 0 0 1) in hcp Zr"], "definition": "A segregation energy is that of the cell with the guest at a site, less that with it at the reference, 11.6 Å from the fault's middle. A negative one means that the fault binds the guest.", "method": "r²SCAN, with plane waves and PAW, in a fixed periodic cell of 120 sites, in which the faults lie 26 Å apart and the guest 11.2 Å from its images. The learned potential PET-MAD, which knows no charge, relaxed 12 starts, with the guest or its neighbours pushed off each site. r²SCAN relaxed every atom, from each ideal site, keeping each start's symmetry. The plane waves faded out smoothly about a cutoff of 420 eV, with Gaussian smearing of 0.2 eV, and energies are taken to zero width. It was relaxed on 3×3×1 k-points, and its energy is on 6×6×2. The DFT code's search for lower electronic states ran on each final structure, on the coarser mesh, and included magnetic ones. PBEsol and RPBE repeated the main sites as single points on r²SCAN's structures, at 330 and 330 eV. The structures were scaled by 0.986 for PBEsol and 1.007 for RPBE, which brings the pure host to that functional's own volume. There is no spin–orbit coupling, and no vibration or temperature. Neighbours are listed out to 3.89 Å, or to 1.22 times the nearest one's distance if that is more.", "known_errors": "No segregation energy has been checked directly. The changes that they imply in an intrinsic fault's energy missed their check against four measured alloys of Cu and Ag, with 5 to 10% of solute: all fell, as measured, but the median error was 75% (8 mJ/m²), and the three of Cu fell too far. Wider or longer cells, or denser k-meshes, moved the energies of ten substitutional solutes in nonmagnetic elemental metals by 0.005 eV (5%) on average, and at most by 0.02. Larger cells weren't tried in compounds. A search with three times the starts and no symmetry changed one of 13 cases drawn at random, none of them an interstitial, by over 0.01 eV. That was Ni in TiN, by 0.06, which can leave its site in several directions. A metal's expansion is an estimate, corrected by the finer mesh's stress and a guessed stiffness, and can differ by 0.05 Å from its relaxed structure's.", "segregation_energy_on_the_site_nearest_the_fault's_middle_eV": {"r2SCAN": -0.064, "PBEsol": 0.005, "RPBE": -0.052}, "agreement": "A method is within 0.01 of zero, so the sign is unsure. They span 0.069, or 171% of their mean size.", "lowest_site_near_the_fault": {"height_ang": -3.88, "segregation_energy_eV": {"r2SCAN": -0.174, "PBEsol": -0.114, "RPBE": -0.132}}, "sites": [{"height_ang": -1.29, "segregation_energy_eV": {"r2SCAN": -0.064, "PBEsol": 0.005, "RPBE": -0.052}, "r2SCAN": {"without_the_guest": {"stacking": "cubic", "neighbours_ang": "6 Zr at 3.195, 6 Zr at 3.245"}, "neighbours_ang": "3 Zr at 3.175, 2 Zr at 3.183, 1 Zr at 3.199, 2 Zr at 3.223, 4 Zr at 3.230", "move_off_the_site_ang": 0.01, "segregation_on_the_coarser_mesh_eV": -0.112}}, {"height_ang": -3.88, "segregation_energy_eV": {"r2SCAN": -0.174, "PBEsol": -0.114, "RPBE": -0.132}, "r2SCAN": {"without_the_guest": {"stacking": "hexagonal", "neighbours_ang": "6 Zr at 3.195, 6 Zr at 3.245"}, "neighbours_ang": "3 Zr at 3.137, 3 Zr at 3.153, 4 Zr at 3.237, 2 Zr at 3.241", "move_off_the_site_ang": 0.01, "segregation_on_the_coarser_mesh_eV": -0.209}}, {"height_ang": -9.04, "segregation_energy_eV": {"r2SCAN": 0.009}, "r2SCAN": {"without_the_guest": {"stacking": "hexagonal", "neighbours_ang": "6 Zr at 3.185, 6 Zr at 3.245"}, "neighbours_ang": "5 Zr at 3.142, 1 Zr at 3.147, 6 Zr at 3.222", "move_off_the_site_ang": 0.01, "segregation_on_the_coarser_mesh_eV": 0.0}}, {"height_ang": -11.62, "role": "the reference", "stands_at_eV": 0.0, "r2SCAN": {"without_the_guest": {"stacking": "hexagonal", "neighbours_ang": "6 Zr at 3.187, 6 Zr at 3.245"}, "neighbours_ang": "6 Zr at 3.144, 6 Zr at 3.221", "move_off_the_site_ang": 0.0}}], "change_in_the_fault's_energy_for_each_percent_of_those_sites_mJ_per_m2": {"about": "It's an estimate for dilute guests spread at random, with no segregation. One part sums the energies on the 4 atomic planes of Zr nearest the fault, and is uncertain by about 0.6, from the reference alone. The other is from the clean fault's energies in the DFT code under biaxial strains of ±2%, as each per cent changes the lattice by −0.109%, taken as alike along all axes.", "r2SCAN": -9.3, "its_parts": {"from_the_sites": -8.4, "from_the_lattice": -0.9}}, "relaxation_volume_at_the_reference_from_the_cell's_pressure_r2SCAN_ang3": -7.7, "clean_fault_r2SCAN": {"energy_mJ_per_m2": 286, "expansion_along_the_normal_ang": 0.04, "volume_for_each_site_ang3": 23.54}, "perfect_crystal_r2SCAN": {"space_group": "P6_3/mmc (194)", "unstrained_cell_to_which_the_indices_refer": {"a_ang": 3.245, "b_ang": 3.245, "c_ang": 5.155, "alpha": 90.0, "beta": 90.0, "gamma": 120.0}, "bulk_modulus_at_fixed_shape_and_sites_GPa": 95}, "structures_r2SCAN": {"about": "The atoms are those nearest the guest, in Å from it, with z along the fault's normal.", "cell_ang": [[9.734, -5.62, 0.0], [0.0, 11.24, 0.0], [-1.622, -0.937, 25.819]], "at_a_height_of_-1.29_ang": ["Ag 0.000 0.000 0.000", "Zr -1.597 -0.922 -2.583", "Zr 1.594 -0.923 -2.586", "Zr -0.002 1.842 -2.586", "Zr 0.010 -1.864 2.580", "Zr -1.609 0.940 2.580", "Zr 1.633 0.943 2.584", "Zr 1.604 2.796 0.000", "Zr 3.223 -0.009 0.000", "Zr -1.621 -2.793 -0.001", "Zr -3.229 -0.008 -0.001", "Zr 1.619 -2.796 -0.001", "Zr -1.612 2.800 -0.001", "Zr 3.261 1.883 -2.612", "Zr 0.000 -3.767 -2.613", "Zr -3.263 1.883 -2.613", "Zr -3.276 -1.891 2.605", "Zr 3.295 -1.890 2.604", "Zr 0.011 3.799 2.604", "Zr 0.001 0.001 -5.122", "Zr -1.608 -0.928 5.150", "Zr 1.626 -0.929 5.151", "Zr 0.009 1.873 5.151", "Zr -1.618 -4.650 2.578", "Zr -4.836 0.924 2.578", "Zr 4.846 -0.931 -2.569", "Zr 1.617 4.662 -2.569", "Zr 1.640 -4.651 2.580", "Zr -3.207 3.746 2.580", "Zr 3.228 -3.735 -2.569"], "at_the_reference": ["Ag 0.000 0.000 0.000", "Zr 1.608 -0.928 2.536", "Zr 0.000 1.856 2.536", "Zr -1.609 -0.929 2.537", "Zr -1.607 -0.928 -2.540", "Zr 1.607 -0.928 -2.539", "Zr 0.000 1.855 -2.539", "Zr -1.566 -2.813 -0.004", "Zr -3.219 0.051 -0.004", "Zr 1.654 2.763 -0.004", "Zr 3.220 0.051 -0.004", "Zr 1.567 -2.815 -0.004", "Zr -1.654 2.764 -0.004", "Zr 3.261 1.883 2.591", "Zr -0.001 -3.766 2.591", "Zr -3.262 1.882 2.591", "Zr 0.001 -3.766 -2.595", "Zr -3.261 1.883 -2.595", "Zr 3.261 1.883 -2.596", "Zr -0.003 -0.002 5.059", "Zr 0.002 0.001 -5.070", "Zr -4.846 -0.916 2.568", "Zr -3.217 -3.739 2.568", "Zr 3.215 -3.739 2.570", "Zr -1.631 4.654 2.570", "Zr 3.216 -3.739 -2.573", "Zr 4.846 -0.916 -2.572", "Zr -1.630 4.654 -2.573", "Zr 1.630 4.654 -2.572", "Zr -4.838 -2.793 -0.004"]}, "run_times": ["r²SCAN relaxation of the perfect crystal, in the DFT code (2 atoms): 15 s on 8 vCPUs (AMD EPYC).", "r²SCAN relaxation of a fault, with single points of it and of the perfect crystal, in the DFT code (10 atoms): 122 s on 16 vCPUs (AMD EPYC).", "a search of a guest's sites and forms on the learned potential PET-MAD (120 atoms): 21 s on 16 vCPUs (Intel Xeon).", "r²SCAN runs of the wide cell without a guest, in the DFT code, 2 runs (120 atoms): 124 to 317 s each on 16 vCPUs (AMD EPYC, AMD EPYC 9755).", "r²SCAN relaxation and single point of a guest at one site, in the DFT code, 4 runs (120 atoms): 1,418 to 2,041 s each on 16 vCPUs (AMD EPYC, Intel Xeon).", "PBEsol search for the perfect crystal's volume, in the DFT code (2 atoms): 27 s on 8 vCPUs (Intel Xeon).", "PBEsol single points on r²SCAN's structures, in the DFT code, 3 runs (120 atoms): 458 to 683 s each on 16 vCPUs (AMD EPYC, AMD EPYC 9755).", "RPBE search for the perfect crystal's volume, in the DFT code (2 atoms): 25 s on 8 vCPUs (Intel Xeon).", "RPBE single points on r²SCAN's structures, in the DFT code, 3 runs (120 atoms): 599 to 2,117 s each on 16 vCPUs (Intel Xeon, Intel Xeon 6975P-C)."]}